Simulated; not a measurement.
{"formula": "Ru9Zn7Sb8", "space_group": "Fm-3m", "property": "dilute substitutional solute", "of": {"solute": "Mn"}, "method": {"name": "r²SCAN supercell, relaxed in a fixed cell and corrected for its strain", "program": "dft", "known_error": "In pure non-magnetic metals, plain r²SCAN missed 22 measured heats of solution by 0.13 eV on average and up to 0.5, 32 changes of volume by 0.6 Å³ and up to 3.8, with transition metals' the worst, and 18 bindings with a vacancy by 0.07 eV and up to 0.2, and all three heats at saturation were 0.3 to 0.7 eV too high; no compound was checked."}, "notes": ["One atom of Mn took the place of one of Zn or Ru or Sb in a supercell of 96 atoms that repeats every 11.9 Å, and the atoms were relaxed in the fixed cell. Each of six unlike sites was calculated.", "An element's sites are numbered in the order in which the structure lists them.", "The values leave out spin–orbit coupling."], "structure": {"cell": {"a": 11.904}, "sites": [["Ru", "4a", 0, 0, 0], ["Ru", "32f", 0.3765, 0.3765, 0.3765], ["Zn", "4b", 0.5, 0.5, 0.5], ["Zn", "24d", 0, 0.25, 0.25], ["Sb", "8c", 0.25, 0.25, 0.25], ["Sb", "24e", 0.2263, 0, 0]], "relaxed_in": "r²SCAN", "starting_structure": "a measured one from the Crystallography Open Database"}, "values": {"replaces": "Zn", "site": ["Zn", "4b", 0.5, 0.5, 0.5], "heat_of_solution_from_its_element_eV": -0.56, "chemical_potential_of_the_replaced_atom_for_that_heat_from_its_element_eV": -0.28, "replaces_at_saturation": "Ru", "site_at_saturation": ["Ru", "32f", 0.3765, 0.3765, 0.3765], "heat_of_solution_at_saturation_eV": -0.15, "change_of_volume_Å3_per_solute_atom": 0.6, "solute_moment_μB": 3.1}, "ground_state": {"method": "r²SCAN", "program": "dft", "energy_above_hull_meV_per_atom": 0, "magnetic_order": "none"}, "notes_on_the_results": {"notes": ["Its heat of solution on Zn1 is −0.56 eV, counted from antiferromagnetic δ-Mn (space group Im-3m, lower in r²SCAN than its usual form), so dissolving it gives off heat. That is for the growth of the host that favours the solute most, with a chemical potential, counted from the element at 0 K, of −0.28 eV for Zn, in equilibrium with elemental Ru and solid RuSb₂ from the Materials Project. The heat would be −0.50 eV on Ru2, −0.41 eV on Zn2, 0.27 eV on Ru1, 0.72 eV on Sb1 and 1.73 eV on Sb2, in the growth that favours each. So those differences needn't be site preferences. The Mn prefers the site of Zn1 to that of Ru2 by 0.17 eV where the host is grown poorest in Zn, the site of Ru2 to that of Zn1 by 0.03 eV where it is poorest in Ru, and the site of Zn1 to that of Ru2 by 0.13 eV where it is poorest in Sb. At saturation the heat on Ru2 is −0.15 eV, with chemical potentials, counted from the elements at 0 K, of −0.36 eV for Mn and −0.12 eV for Ru, in equilibrium with solid RuSb₂ from the Materials Project, solid RuZn₃ from the Materials Project and solid Ru₂MnSb from the Materials Project. With little or no cost even then, it may dissolve far beyond the dilute limit, or form a compound that isn't listed.", "With the Mn on Zn1, relaxing moves the nearest atoms: 8 Ru by 0.01 Å inwards. The Mn stays on the site, and as nearest neighbours has 8 Ru at 2.54 Å. By the cell's stress and the host's bulk modulus, each atom of Mn would swell the crystal by 0.6 Å³, or 3% of a mean atom's volume. The Mn has a moment of 3.15 μB. A real solute's may fluctuate or be screened, which this calculation can't show, and its size and heat depend on it. The cell has a net moment of 3.43 μB, along the solute's.", "On Ru2 the Mn would change the volume by +3.8 Å³, has a moment of 3.72 μB, and has 4 Zn at 2.51 to 2.68 Å, 3 Ru at 2.73 Å and 4 Sb at 2.79 to 2.85 Å. On Zn2 it would change the volume by +1.0 Å³, has a moment of 3.92 μB, and has 4 Ru at 2.63 Å and 6 Sb at 2.94 to 2.97 Å. On Ru1 it would change the volume by +9.4 Å³, has a moment of 3.70 μB, and has 6 Sb at 2.79 Å. On Sb1 it would change the volume by −4.9 Å³, has a moment of 3.60 μB, and has 4 Ru at 2.58 Å and 6 Zn at 2.90 Å.", "No site between the atoms was calculated. Each cell was relaxed again after the Mn had been pushed 0.3 Å off its place, so that no symmetry could hold it. That gained no more than 0.02 eV. A lower form may still have been missed. Zero-point motion and the entropy of vibrations are left out."]}, "run_times": {"this_property": ["Choice of a supercell: 2 s on 16 vCPUs (AMD EPYC).", "r²SCAN single point, 15 runs: from 12 s (24 atoms, 500 k-points) to 11 min (96 atoms, 5×5×5 k-mesh, spin-polarised) on 16 vCPUs, summing to 54 min.", "r²SCAN relaxation in a fixed cell, 24 runs (96 atoms, 3×3×3 k-mesh): from 26 s (3 steps) to 24 min (spin-polarised, 6 steps) on 16 vCPUs, summing to 2.5 h.", "Together these used 54 vCPU-hours.", "Its runs, timed or not, include those on the perfect crystal, but not any shared ones behind its elements' energies and its competing phases."]}}